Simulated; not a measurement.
{"formula": "Ag4RhF7", "space_group": "F-43m", "property": "electric field gradients and quadrupole couplings", "method": {"name": "r²SCAN", "program": "dft", "known_error": "In our tests on 74 crystals, 83 quadrupole couplings of various elements lay typically 10% from the measured ones, and within 25% four times in five, though small ones can be far off."}, "notes": ["The gradients are for atoms at rest. Vzz is the tensor's principal value of largest size. A site's number counts its element's sites in the structure's order.", "The remaining notes are on the crystal's structure and ground state.", "r²SCAN puts Cu's and Ag's filled d levels too high, so such a compound's gap is typically 1 to 2 eV too narrow, and can close."], "structure": {"cell": {"a": 9.595}, "sites": [["Ag", "16e", 0.3894, 0.3894, 0.3894], ["Rh", "4a", 0, 0, 0], ["F", "4c", 0.25, 0.25, 0.25], ["F", "24f", 0.2072, 0, 0]], "relaxed_in": "r²SCAN", "starting_structure": "a calculated one, made by putting other elements into a structure from the Materials Project or the Crystallography Open Database and relaxing it with the learned potential PET-OMat"}, "values": {"sites": {"Ag": {"Vzz_1e21_V_per_m2": 3.75, "asymmetry": 0.0, "Vzz_axis": "along ⟨111⟩ (towards a neighbouring F)"}, "Rh": {"Vzz_1e21_V_per_m2": 0.0}, "F1": {"Vzz_1e21_V_per_m2": 0.0}, "F2": {"Vzz_1e21_V_per_m2": 17.0, "asymmetry": 0.3}}}, "ground_state": {"method": "r²SCAN", "program": "dft", "energy_above_hull_meV_per_atom": 108, "magnetic_order": "none"}, "notes_on_the_results": {"notes": ["Among the atoms of Ag, Vzz lies along 4 different directions.", "By Löwdin's projections, Ag's d orbitals hold 9.90 electrons, and dxy + dx²−y² − (dxz + dyz)/2 − dz² is +0.05, with z along the axis of Vzz. These counts move charge from anions to cations, so they compare only between sites with like neighbours, and to about 0.03 electron. A positive imbalance makes Vzz more positive, but uneven p orbitals, which aren't counted, often outweigh it."]}, "run_times": {"this_property": ["r²SCAN single point with electric field gradients (12 atoms, 6×6×6 k-mesh): 11 s on 4 vCPUs (AMD EPYC).", "r²SCAN single point (12 atoms, 6×6×6 k-mesh): 13 s on 4 vCPUs (AMD EPYC).", "Together these used 96 vCPU-seconds."]}}